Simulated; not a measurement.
{"formula": "NaCuHfS3", "space_group": "P2_1/m", "property": "spin–orbit splittings at the band edges", "method": {"name": "r²SCAN with spin–orbit coupling", "program": "dft", "known_error": "In our tests on 11 semiconductors with no atom heavier than tellurium, r²SCAN's split-off energies were typically 5% under the measured ones (in Carrier and Wei, arXiv:cond-mat/0403409), while its gaps are usually too narrow, and its spin splittings have had only one test against measurement (Sakano et al., arXiv:1205.3005)."}, "notes": ["The bands, and so the gap, were made self-consistent with spin–orbit coupling, with no atom moved.", "The crystal has an inversion, which with time reversal keeps every level twofold, so no band's spins are split.", "Coordinates of k are in the reciprocal axes of the conventional cell.", "The remaining notes are on the crystal's structure and ground state.", "r²SCAN puts Cu's and Ag's filled d levels too high, so such a compound's gap is typically 0.6 to 1.1 eV too narrow, and can close."], "values": {"r²SCAN_gap_without_the_coupling_eV": 0.62, "r²SCAN_gap_with_the_coupling_eV": 0.62, "valence_top_at": "Γ", "conduction_bottom_at": "zone-boundary point k = (0, 0, 0.5)", "valence_spin_splitting_meV": 0, "valence_spin_splitting_coefficient_α_eV_Å": 0, "conduction_spin_splitting_meV": 0, "conduction_spin_splitting_coefficient_α_eV_Å": 0}, "measured": ["Measured on NaHfCuS3 (Pnma): band gap 1.5 eV (powder, diffuse reflectance)."], "structure": {"cell": {"a": 7.603, "b": 3.689, "c": 8.88, "beta": 106.89}, "sites": [["Na", "2e", 0.2314, 0.25, 0.2751], ["Cu", "2e", 0.0833, 0.25, 0.5954], ["Hf", "2e", 0.6876, 0.25, 0.1681], ["S", "2e", 0.0931, 0.25, 0.8547], ["S", "2e", 0.559, 0.25, 0.8568], ["S", "2e", 0.7565, 0.25, 0.4598]], "relaxed_in": "r²SCAN", "starting_structure": "a calculated one from the Alexandria database"}, "ground_state": {"method": "r²SCAN", "program": "dft", "energy_above_hull_meV_per_atom": 0, "magnetic_order": "none"}, "notes_on_the_results": {"notes": ["Without the coupling, neither edge is a threefold level that lies clear of the other bands, so no split-off energy is given."]}, "run_times": {"this_property": ["r²SCAN+SOC single point with band energies (12 atoms, 60 k-points, with a search for the band edges over many further k-points): 19 s on 16 vCPUs (Intel Xeon)."]}}